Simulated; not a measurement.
{"formula": "Hg(OH)F", "space_group": "P2_12_12_1", "property": "infrared spectrum", "method": {"name": "r²SCAN, from the harmonic vibrations at Γ and the Born charges", "program": "dft", "known_error": "In our tests of r²SCAN on 200 measured infrared and Raman lines of 41 crystals, half of the frequencies were within 1.6% and nine in ten within 7%, soft ones worst, but no intensity was compared with a measurement."}, "notes": ["By symmetry, the optical modes are 12A, seen in Raman spectra alone; and 11B1 + 11B2 + 11B3, seen in both Raman and infrared spectra.", "Only a few kinds of bond are examined in naming a mode's motion, so it may also stretch others.", "The lines are at their harmonic, transverse frequencies. Stability away from Γ wasn't calculated. Intensities are areas, averaged over directions and for a mole of the formula as it's written. A relative one has the largest as 100, and is null where symmetry forbids the line. Brackets give the direction of the field that is absorbed. Only the main shares of the kinetic energy are given.", "The values leave out spin–orbit coupling.", "The remaining notes are on the crystal's structure and ground state.", "The gap in r²SCAN is typically 20 to 30% too narrow, by our tests."], "caution": "Some of these results are doubtful; see the notes after them.", "structure": {"cell": {"a": 4.945, "b": 5.969, "c": 6.921}, "sites": [["Hg", "4a", 0.2463, 0.0039, 0.1386], ["O", "4a", 0.0361, 0.9023, 0.3891], ["H", "4a", 0.1397, 0.4893, 0.1081], ["F", "4a", 0.0957, 0.392, 0.6109]], "relaxed_in": "r²SCAN", "starting_structure": "a measured one from the Crystallography Open Database"}, "values": {"infrared_active_lines": 33, "strongest_line_cm-1": 2815, "its_intensity_km_per_mol": 2929, "total_intensity_km_per_mol": 4116, "highest_polar_longitudinal_frequency_cm-1": 2970, "lines": [{"frequency_cm-1": 28, "symmetry": "A", "relative_intensity": null, "raman_active": true, "kinetic_energy": "Hg 87%"}, {"frequency_cm-1": 45, "symmetry": "B2 (∥ b)", "relative_intensity": 0, "raman_active": true, "kinetic_energy": "Hg 86%"}, {"frequency_cm-1": 55, "symmetry": "A", "relative_intensity": null, "raman_active": true, "kinetic_energy": "Hg 94%"}, {"frequency_cm-1": 56, "symmetry": "B1 (∥ c)", "relative_intensity": 0, "raman_active": true, "kinetic_energy": "Hg 96%"}, {"frequency_cm-1": 58, "symmetry": "A", "relative_intensity": null, "raman_active": true, "kinetic_energy": "Hg 97%"}, {"frequency_cm-1": 59, "symmetry": "B1 (∥ c)", "relative_intensity": 0, "raman_active": true, "kinetic_energy": "Hg 95%"}, {"frequency_cm-1": 70, "symmetry": "B3 (∥ a)", "relative_intensity": 0, "raman_active": true, "kinetic_energy": "Hg 96%"}, {"frequency_cm-1": 128, "symmetry": "B3 (∥ a)", "relative_intensity": 0, "raman_active": true, "kinetic_energy": "F 54%, Hg 39%"}, {"frequency_cm-1": 129, "symmetry": "B2 (∥ b)", "relative_intensity": 0, "raman_active": true, "kinetic_energy": "Hg 69%, F 23%"}, {"frequency_cm-1": 133, "symmetry": "A", "relative_intensity": null, "raman_active": true, "kinetic_energy": "F 78%, O 17%"}, {"frequency_cm-1": 136, "symmetry": "B1 (∥ c)", "relative_intensity": 0, "raman_active": true, "kinetic_energy": "F 67%, O 25%"}, {"frequency_cm-1": 143, "symmetry": "B2 (∥ b)", "relative_intensity": 0, "raman_active": true, "kinetic_energy": "F 70%, Hg 22%"}, {"frequency_cm-1": 147, "symmetry": "B3 (∥ a)", "relative_intensity": 0, "raman_active": true, "kinetic_energy": "Hg 55%, F 38%"}, {"frequency_cm-1": 157, "symmetry": "B1 (∥ c)", "relative_intensity": 2, "raman_active": true, "kinetic_energy": "F 84%"}, {"frequency_cm-1": 159, "symmetry": "B2 (∥ b)", "relative_intensity": 2, "raman_active": true, "kinetic_energy": "F 71%, Hg 18%"}, {"frequency_cm-1": 161, "symmetry": "A", "relative_intensity": null, "raman_active": true, "kinetic_energy": "F 92%"}, {"frequency_cm-1": 175, "symmetry": "B3 (∥ a)", "relative_intensity": 4, "raman_active": true, "kinetic_energy": "F 73%, O 16%"}, {"frequency_cm-1": 199, "symmetry": "B1 (∥ c)", "relative_intensity": 0, "raman_active": true, "kinetic_energy": "F 75%, O 22%"}, {"frequency_cm-1": 203, "symmetry": "A", "relative_intensity": null, "raman_active": true, "kinetic_energy": "O 75%, F 21%", "motion": "shifts OH groups"}, {"frequency_cm-1": 204, "symmetry": "B3 (∥ a)", "relative_intensity": 0, "raman_active": true, "kinetic_energy": "F 96%"}, {"frequency_cm-1": 214, "symmetry": "A", "relative_intensity": null, "raman_active": true, "kinetic_energy": "F 78%, O 21%"}, {"frequency_cm-1": 215, "symmetry": "B2 (∥ b)", "relative_intensity": 0, "raman_active": true, "kinetic_energy": "F 89%"}, {"frequency_cm-1": 293, "symmetry": "B2 (∥ b)", "relative_intensity": 0, "raman_active": true, "kinetic_energy": "O 74%, F 15%", "motion": "shifts OH groups"}, {"frequency_cm-1": 295, "symmetry": "B1 (∥ c)", "relative_intensity": 0, "raman_active": true, "kinetic_energy": "O 54%, F 44%", "motion": "shifts OH groups"}, {"frequency_cm-1": 301, "symmetry": "B3 (∥ a)", "relative_intensity": 4, "raman_active": true, "kinetic_energy": "O 80%", "motion": "shifts OH groups"}, {"frequency_cm-1": 417, "symmetry": "A", "relative_intensity": null, "raman_active": true, "kinetic_energy": "O 76%, F 20%", "motion": "shifts OH groups"}, {"frequency_cm-1": 425, "symmetry": "B3 (∥ a)", "relative_intensity": 0, "raman_active": true, "kinetic_energy": "O 87%", "motion": "shifts OH groups"}, {"frequency_cm-1": 435, "symmetry": "B1 (∥ c)", "relative_intensity": 0, "raman_active": true, "kinetic_energy": "O 79%, F 17%", "motion": "shifts OH groups"}, {"frequency_cm-1": 440, "symmetry": "B2 (∥ b)", "relative_intensity": 0, "raman_active": true, "kinetic_energy": "O 87%", "motion": "shifts OH groups"}, {"frequency_cm-1": 480, "symmetry": "B3 (∥ a)", "relative_intensity": 0, "raman_active": true, "kinetic_energy": "O 80%", "motion": "shifts OH groups"}, {"frequency_cm-1": 487, "symmetry": "B2 (∥ b)", "relative_intensity": 1, "raman_active": true, "kinetic_energy": "O 80%", "motion": "shifts OH groups"}, {"frequency_cm-1": 507, "symmetry": "B1 (∥ c)", "relative_intensity": 6, "raman_active": true, "kinetic_energy": "O 86%", "motion": "shifts OH groups"}, {"frequency_cm-1": 513, "symmetry": "A", "relative_intensity": null, "raman_active": true, "kinetic_energy": "O 86%", "motion": "shifts OH groups"}, {"frequency_cm-1": 1066, "symmetry": "A", "relative_intensity": null, "raman_active": true, "kinetic_energy": "H 97%", "motion": "turns OH groups"}, {"frequency_cm-1": 1067, "symmetry": "B3 (∥ a)", "relative_intensity": 0, "raman_active": true, "kinetic_energy": "H 96%", "motion": "turns OH groups"}, {"frequency_cm-1": 1073, "symmetry": "B1 (∥ c)", "relative_intensity": 0, "raman_active": true, "kinetic_energy": "H 97%", "motion": "turns OH groups"}, {"frequency_cm-1": 1086, "symmetry": "B2 (∥ b)", "relative_intensity": 3, "raman_active": true, "kinetic_energy": "H 97%", "motion": "turns OH groups"}, {"frequency_cm-1": 1208, "symmetry": "A", "relative_intensity": null, "raman_active": true, "kinetic_energy": "H 95%", "motion": "turns OH groups"}, {"frequency_cm-1": 1215, "symmetry": "B1 (∥ c)", "relative_intensity": 0, "raman_active": true, "kinetic_energy": "H 95%", "motion": "turns OH groups"}, {"frequency_cm-1": 1223, "symmetry": "B2 (∥ b)", "relative_intensity": 0, "raman_active": true, "kinetic_energy": "H 96%", "motion": "turns OH groups"}, {"frequency_cm-1": 1223, "symmetry": "B3 (∥ a)", "relative_intensity": 0, "raman_active": true, "kinetic_energy": "H 96%", "motion": "turns OH groups"}, {"frequency_cm-1": 2803, "symmetry": "A", "relative_intensity": null, "raman_active": true, "kinetic_energy": "H 93%", "motion": "stretches O–H"}, {"frequency_cm-1": 2810, "symmetry": "B2 (∥ b)", "relative_intensity": 13, "raman_active": true, "kinetic_energy": "H 93%", "motion": "stretches O–H"}, {"frequency_cm-1": 2811, "symmetry": "B1 (∥ c)", "relative_intensity": 0, "raman_active": true, "kinetic_energy": "H 93%", "motion": "stretches O–H"}, {"frequency_cm-1": 2815, "symmetry": "B3 (∥ a)", "relative_intensity": 100, "raman_active": true, "kinetic_energy": "H 93%", "motion": "stretches O–H"}]}, "ground_state": {"method": "r²SCAN", "program": "dft", "energy_above_hull_meV_per_atom": 0, "magnetic_order": "none"}, "notes_on_the_results": {"notes": ["The Born charges, as means over directions and each element's atoms, are 2.24 for Hg, −1.49 for O, 0.70 for H and −1.45 for F. A line's dipole needn't follow from the mean Born charges, since their principal values run from 1.84 to 2.82 for Hg, from −1.74 to −1.10 for O, from 0.07 to 1.80 for H and from −1.86 to −1.16 for F.", "A proton lies in a short hydrogen bond, which harmonic vibrations describe poorly."]}, "run_times": {"this_property": ["r²SCAN DFPT Γ-point phonons, permittivity and Born charges with their ground state (16 atoms, 72 k-points, further k-points of its own for the field's response): 1.9 min on 16 vCPUs (Intel Xeon)."]}}